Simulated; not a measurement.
{"formula": "BaCaTa2O7", "space_group": "Immm", "property": "Seebeck coefficient against doping and temperature", "of": {"carriers": "electrons"}, "method": {"name": "Boltzmann equation at a constant relaxation time, on r²SCAN's bands with spin–orbit coupling", "program": "The DFT code and BoltzTraP2 26.3.1", "known_error": "In our only tests with gaps over 1 eV in r²SCAN, on three oxides and TiCoSb, whose gaps reach 2.2 eV, it fell short of all 14 measured coefficients, typically by a third. Our checks add no k-points between the lines that a note describes, so a value can occasionally be off by several times what they show, above all where many bands cross near an edge, as in a supercell."}, "notes": ["Each mass is that of one parabolic band with as many electrons and the same conductivity or Seebeck coefficient.", "While one sign of carrier conducts, the coefficient depends on how the relaxation time changes with energy, and not on its length. The second set of values has scattering in proportion to the density of states, which in doped crystals missed measurements by more, nearly always falling short, and sometimes had the wrong sign.", "Doping only moves the Fermi level in the static crystal's bands, which is crude at 10²¹ per cm³. Phonon drag and polarons are left out, and whether the crystal can be so doped or so heated isn't calculated.", "The remaining notes are on the crystal's structure and ground state.", "The gap in r²SCAN is typically 20 to 30% too narrow, by our tests."], "caution": "Some of these results are doubtful; see the notes after them.", "values": {"net_doping_per_cm3": [1e+18, 1e+19, 1e+20, 1e+21], "seebeck_coefficient_microvolt_per_K": {"300 K": [-503, -306, -125, -24], "600 K": [-588, -390, -200, -47], "900 K": [-634, -436, -242, -69]}, "seebeck_coefficient_with_scattering_by_density_of_states_microvolt_per_K": {"300 K": [-482, -283, -87, -20], "600 K": [-550, -352, -163, -40], "900 K": [-600, -402, -211, -58]}, "seebeck_coefficient_by_axis_microvolt_per_K": {"a": {"300 K": [-504, -307, -127, -24], "600 K": [-590, -392, -202, -48], "900 K": [-636, -438, -244, -70]}, "b": {"300 K": [-503, -305, -124, -23], "600 K": [-586, -388, -198, -46], "900 K": [-633, -435, -240, -68]}, "c": {"300 K": [-690, -488, -224, -5], "600 K": [-632, -431, -210, -18], "900 K": [-630, -430, -222, -37]}}, "conductivity_over_relaxation_time_1e18_per_ohm_m_s": {"300 K": [0.048, 0.47, 4.7, 41], "600 K": [0.046, 0.46, 4.6, 41], "900 K": [0.045, 0.45, 4.4, 40]}, "conductivity_over_relaxation_time_by_axis_1e18_per_ohm_m_s": {"a": {"300 K": [0.067, 0.67, 6.7, 61], "600 K": [0.066, 0.66, 6.6, 60], "900 K": [0.065, 0.65, 6.5, 60]}, "b": {"300 K": [0.075, 0.75, 7.3, 63], "600 K": [0.072, 0.72, 7.1, 62], "900 K": [0.07, 0.69, 6.9, 61]}, "c": {"300 K": [3.2e-06, 3.4e-05, 0.0008, 0.0042], "600 K": [7.5e-06, 7.7e-05, 0.00091, 0.0043], "900 K": [7.9e-06, 8e-05, 0.00082, 0.0044]}}, "fermi_level_above_the_conduction_band_bottom_eV": {"300 K": [-0.1, -0.04, 0.05, 0.33], "600 K": [-0.24, -0.12, 0.02, 0.33], "900 K": [-0.4, -0.22, -0.02, 0.33]}, "conductivity_mass_in_electron_masses": {"300 K": [0.59, 0.59, 0.6, 0.68], "600 K": [0.61, 0.61, 0.62, 0.69], "900 K": [0.63, 0.63, 0.64, 0.7]}, "seebeck_mass_in_electron_masses": {"300 K": [1.1, 1.1, 1.0, 0.78], "600 K": [1.0, 1.0, 1.0, 0.79], "900 K": [0.99, 0.99, 0.98, 0.79]}, "highest_power_factor_over_relaxation_time_1e10_W_per_m_K2_s": {"300 K": 7.4, "600 K": 20, "900 K": 31}, "doping_at_that_power_factor_per_cm3": {"300 K": 2e+20, "600 K": 2e+20, "900 K": 3e+20}, "seebeck_coefficient_at_that_power_factor_microvolt_per_K": {"300 K": -97, "600 K": -146, "900 K": -159}, "with_a_coefficient_of_at_least_100_microvolt_per_K": {"highest_power_factor_over_relaxation_time_1e10_W_per_m_K2_s": {"300 K": 7.4}, "doping_at_that_power_factor_per_cm3": {"300 K": 2e+20}, "seebeck_coefficient_at_that_power_factor_microvolt_per_K": {"300 K": -101}}, "gap_of_these_bands_eV": 2.83}, "structure": {"cell": {"a": 3.967, "b": 7.741, "c": 20.136}, "sites": [["Ba", "4i", 0, 0, 0.2404], ["Ca", "2a", 0, 0, 0], ["Ca", "2d", 0.5, 0, 0.5], ["Ta", "8l", 0, 0.2514, 0.3998], ["O", "4h", 0, 0.1864, 0.5], ["O", "4i", 0, 0, 0.3824], ["O", "4j", 0.5, 0, 0.0709], ["O", "8l", 0, 0.2441, 0.087], ["O", "8l", 0, 0.3029, 0.3094]], "relaxed_in": "r²SCAN", "starting_structure": "a guess, made by putting other elements into another crystal's structure, and relaxing or resizing it with learned potentials"}, "ground_state": {"method": "r²SCAN", "program": "dft", "energy_above_hull_meV_per_atom": 0, "magnetic_order": "none"}, "notes_on_the_results": {"notes": ["The bands have a gap of 2.83 eV, against a gap of 2.84 eV without spin–orbit coupling.", "Within 0.3 eV of their bottom, the conduction bands have minima at the zone-boundary point k = (0, 0, 1) (one valley) and at the zone-boundary point k = (0, 0, 1) (one valley, 0.09 eV higher). Here k is in the reciprocal axes of the conventional cell. Valleys with a barrier of under 15 meV between them count as one. Where two bands cross, the interpolation can make the crossing look like a valley.", "The sums count the calculated bands' states within 1.2 eV of the band edges, with BoltzTraP2's limit on the Fermi function's argument (fd._FD_XMAX) set to 60. For the second set, our script finds the mean squared velocity at each energy in bins of 0.005 meV, on up to eight randomly shifted k-meshes.", "BoltzTraP2 interpolated the bands from 470 k-points that symmetry leaves distinct, and misses further points near the edges by about 1 meV. The crystal's lattice planes lie up to 10.1 Å apart, so each k-point near a band edge was put on a line of 16 across the zone, at right angles to those planes. As a check, the sums were repeated with lines of half as many, and with a Fourier series that is smoother from one line to the next, each time with other random shifts. That changes the given tables of Seebeck coefficients and conductivities by 3% or less, with a coefficient's size taken as at least 86 μV/K and at most 500.", "The values without an axis are for grains of all orientations side by side. It can conduct under 5% as well along c as it does at best, so the coefficient there is of little use.", "The highest power factor is sought among the dopings of 10¹⁷ to 10²¹ per cm³ that give the coefficient the carriers' own sign, and leave the Fermi level within 0.5 eV of the gap. At 300 K its coefficient is under 100 μV/K in size, so the carriers' own conduction of heat would leave a poor thermoelectric."]}, "run_times": {"this_property": ["r²SCAN+SOC single point with band energies, 3 runs (22 atoms, 36 k-points): from 29 s (bands at 32 k-points) to 55 s (bands at 99 k-points) on 16 vCPUs (AMD EPYC), summing to 2.3 min.", "r²SCAN+SOC single point with band energies, 2 runs (22 atoms, 36 k-points, bands at 160 k-points): 3.3 to 4.5 min each on 16 vCPUs (Intel Xeon).", "BoltzTraP2, band interpolation and Boltzmann transport, 3 runs (22 atoms, 16 bands): from 18 s to 20 s (both of those: 470 irreducible k-points) on 4 vCPUs (AMD EPYC), summing to 57 s.", "BoltzTraP2, band interpolation and search for valleys (22 atoms, 16 bands, 156 irreducible k-points): 3 s on 4 vCPUs (AMD EPYC).", "Together these used 2.7 vCPU-hours."]}}